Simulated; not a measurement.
{"formula": "Cu3AsS4", "space_group": "Pmn2_1", "property": "point defect", "of": {"defect": "S on As's site"}, "method": {"name": "r²SCAN supercell at one k-point, searched from several starting structures in PBEsol, corrected for its size, and set against HSE06's band edges", "program": "VASP 6.6.1, with our DFT code for the band edges and the permittivity, and pydefect 0.10.1 for the correction", "known_error": "This sort of defect wasn't checked systematically, but donors' levels deeper than 0.1 eV were 0.4 eV from measured ones on average, and anion vacancies' 0.6 eV; formation energies were 0.5 eV off for Schottky and Frenkel pairs, nearly all in halides, and a like calculation of neutral oxygen vacancies was 0.8 eV off."}, "notes": ["Charges from +1 to −1 were calculated, in a supercell of 64 atoms whose images lie 11.5 Å apart. There, at one mean-value k-point, away from Γ, VASP relaxed eight defect structures with PBEsol, and then, with r²SCAN, the best at each charge that the defect held. A relaxation stops, often at its first step in the second functional, once it is predicted to gain under 4 meV more in the first or 8 meV in the second, and that gain is counted. One that runs out of steps may have up to 50 meV left. The size correction (after Kumagai and Oba) uses a static permittivity of 13.2 to 14.4 by axis, from our DFT code's perturbation theory with r²SCAN. That functional gives this crystal a direct gap of only 0.16 eV, so the permittivity is a rough one, from a coarse k-mesh that avoids the points of high symmetry.", "Only the nearest neighbours are listed, so longer bonds may be left out.", "The remaining notes are on the crystal's structure and ground state.", "r²SCAN puts Cu's and Ag's filled d levels too high, so such a compound's gap is typically 0.6 to 1.1 eV too narrow, and can close."], "caution": "Some of these results are doubtful; see the notes after them.", "structure": {"cell": {"a": 7.373, "b": 6.407, "c": 6.127}, "sites": [["Cu", "2a", 0, 0.1595, 0], ["Cu", "4b", 0.2494, 0.3285, 0.5047], ["As", "2a", 0, 0.83, 0.498], ["S", "2a", 0, 0.1575, 0.3719], ["S", "2a", 0, 0.8268, 0.8646], ["S", "4b", 0.2489, 0.6626, 0.3747]], "relaxed_in": "r²SCAN", "starting_structure": "a measured one from the Crystallography Open Database"}, "values": {"host_band_gap_eV": 0.94, "stable_charges": [0, -1], "further_charges_may_be_stable": true, "transition_levels": [{"charges": "0/-1", "above_valence_band_eV": null, "below_conduction_band_eV": null}], "formation_energy_with_fermi_level_at_valence_band_top_eV": {"0": null, "-1": 1.91}, "formation_energy_with_fermi_level_in_mid_gap_eV": 1.44, "growth_for_these_energies": {"favours_the_defect": "most", "chemical_potentials_from_elements_at_0_K_eV": {"S": 0.0, "As": -0.7}, "in_equilibrium_with": ["the phases into which the crystal would decompose, in its place", "elemental S", "solid CuS from our own calculations"]}}, "ground_state": {"method": "r²SCAN", "program": "our DFT code", "energy_above_hull_meV_per_atom": 24, "magnetic_order": "none"}, "notes_on_the_results": {"notes": ["Aligned by the mean electrostatic potential, HSE06's valence-band top lies 0.61 eV below r²SCAN's, and its conduction-band bottom 0.15 eV above r²SCAN's, whose gap is 0.18 eV with the supercell's settings. Unless it is said below, a deep level stays put while those edges move, so its depth changes by that edge's shift.", "The level (0/−1) isn't settled: at a charge of 0, not every starting structure settled in the search for a distortion that traps its hole. It isn't known whether the defect can turn positive.", "At a charge of −1, it has 4 S at 2.13 to 2.53 Å, where As had 4 S at 2.25 Å.", "These energies put the crystal 24 meV per atom above its competing phases of other formulas, which is within the functional's error, so it is taken as level with them, which narrows the chemical potentials' range or fixes them.", "These further numbers aren't settled. With a calculated band mass of 0.59 free-electron masses, a hydrogen-like model would bind the hole at a charge of 0 by roughly 0.043 eV.", "By a count of its electrons it could be a donor, but no run at a positive charge gave a state that is counted. r²SCAN's valence band lies above HSE06's, and may cover a donor level. So any level near that band may be wrong, and a positive charge may be stable.", "These numbers aren't settled, and are only for information. With the Fermi level at the valence-band top, the formation energy came out at 1.86 eV or less at a charge of 0. A bound isn't a run's energy, but that of the next charge with a weakly bound carrier added.", "Another form of this crystal is 2 meV per atom lower, so this one may be unstable to a distortion that this supercell can't hold."]}, "run_times": {"this_property": ["Our DFT code, r²SCAN single point (16 atoms, 36 k-points): 14 s on 4 vCPUs (AMD EPYC).", "Our DFT code, HSE06 single point with band energies, 2 runs (16 atoms, 54 k-points): 2.5 min (bands at 2 k-points) and 2.8 min (bands at 4 k-points) on 16 vCPUs (AMD EPYC).", "Our DFT code, HSE06 single point (16 atoms, 54 k-points): 87 s on 16 vCPUs (AMD EPYC).", "Our DFT code, r²SCAN single point with band energies (16 atoms, 64 k-points, bands at 4 k-points): 14 s on 4 vCPUs (AMD EPYC).", "Our DFT code, r²SCAN DFPT permittivity and Born charges with their ground state (16 atoms, 36 k-points): 4.2 min on 16 vCPUs (AMD EPYC).", "Our DFT code, r²SCAN DFPT Γ-point phonons with their ground state (16 atoms, 36 k-points): 45 min on 16 vCPUs (AMD EPYC).", "pydefect, finite-size charge corrections, 7 runs: 2 to 3 s each on 4 vCPUs, summing to 18 s.", "Its runs, timed or not, include those on the perfect crystal, and any on an element, but not those behind its hull of competing phases."]}}